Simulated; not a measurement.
{"formula": "Sr2CaBi2", "space_group": "Ibam", "property": "spin–orbit splittings at the band edges", "method": {"name": "r²SCAN with spin–orbit coupling", "program": "dft", "known_error": "In our tests on 11 semiconductors with no atom heavier than tellurium, r²SCAN's split-off energies were typically 5% under the measured ones (in Carrier and Wei, arXiv:cond-mat/0403409), while its gaps are usually too narrow, and its spin splittings have had only one test against measurement (Sakano et al., arXiv:1205.3005)."}, "notes": ["The bands, and so the gap, were made self-consistent with spin–orbit coupling, with no atom moved.", "The crystal has an inversion, which with time reversal keeps every level twofold, so no band's spins are split.", "Coordinates of k are in the reciprocal axes of the conventional cell.", "The remaining notes are on the crystal's structure and ground state.", "Without spin–orbit coupling, the gap in r²SCAN+rVV10 of a compound of Pb, Bi or Po can be far wider than the real one, as it is in PbTe and Bi₂Te₃.", "With spin–orbit coupling a gap in r²SCAN+rVV10 is usually too narrow, so it needn't be nearer the real one than the gap without."], "caution": "Some of these results are doubtful; see the notes after them.", "values": {"r²SCAN_gap_without_the_coupling_eV": 1.05, "r²SCAN_gap_with_the_coupling_eV": 0.62, "valence_top_at": "zone-boundary point k = (0, 1, 0)", "conduction_bottom_at": "Γ", "valence_spin_splitting_meV": 0, "valence_spin_splitting_coefficient_α_eV_Å": 0, "conduction_spin_splitting_meV": 0, "conduction_spin_splitting_coefficient_α_eV_Å": 0}, "structure": {"cell": {"a": 8.471, "b": 13.205, "c": 7.052}, "sites": [["Sr", "8j", 0.1462, 0.356, 0], ["Ca", "4a", 0, 0, 0.25], ["Bi", "8j", 0.2477, 0.6131, 0]], "relaxed_in": "r²SCAN+rVV10", "starting_structure": "a calculated one from the Alexandria database"}, "ground_state": {"method": "r²SCAN+rVV10", "program": "dft", "energy_above_hull_meV_per_atom": 57, "magnetic_order": "none"}, "notes_on_the_results": {"notes": ["In so narrow a gap the coupling may have inverted the bands, which this calculation doesn't check.", "Without the coupling, neither edge is a threefold level that lies clear of the other bands, so no split-off energy is given."]}, "run_times": {"this_property": ["r²SCAN single point, 2 runs (10 atoms): 8 s (32 k-points) and 15 s (120 k-points) on 4 vCPUs (Intel Xeon).", "r²SCAN single point with band energies, 2 runs (10 atoms, 32 k-points): 19 s (bands at 22 k-points) and 23 s (bands at 46 k-points) on 4 vCPUs.", "r²SCAN+SOC single point with band energies (10 atoms, 32 k-points, with a search for the band edges over many further k-points): 14 s on 16 vCPUs (AMD EPYC).", "Together these used 8.1 vCPU-minutes."]}}